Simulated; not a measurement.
{"formula": "Sc3TeSe", "space_group": "P2_1/m", "property": "relaxed structure and formation energy", "method": {"name": "r²SCAN", "program": "dft", "known_error": "On compounds other than oxides and halides in our tests, it missed measured formation enthalpies by 0.06 eV per atom and volumes by 1.6% on average. Its competing phases and elements may have used any of our builds. Put on one zero, their energies agreed within 0.13 meV per atom in nine of ten, but about one magnetic run in fifty ended in another state."}, "notes": ["A learned potential took the relaxation's first steps, and DFT finished it. No distortion of lower symmetry was looked for, except any that an order of spins or orbitals brings, so the crystal may be unstable against one.", "The values with spin–orbit coupling rest on a further run, with no atom moved and the spins started along c. All the others leave it out.", "The hull is built from a list of measured and predicted phases of these elements, in the same method. Most of those were relaxed by a learned potential and then loosely by DFT, which in a few left the potential's cell as it was.", "In our tests the cohesive energies of 22 transition metals missed by 0.4 eV per atom on average, and a compound carries its elements' errors in proportion.", "The states at the Fermi level are averaged over about 0.1 eV.", "A label such as Sc1 counts that element's sites, in the structure's order.", "Our list of phases has no other structure of this formula, so none was compared."], "caution": "Some of these results are doubtful; see the notes after them.", "values": {"formation_energy_eV_per_atom": -1.2, "energy_above_hull_meV_per_atom": 90, "cohesive_energy_eV_per_atom": 4.58, "band_gap_eV": 0.0, "states_at_fermi_level_per_eV_per_atom": 0.6, "unenhanced_sommerfeld_coefficient_mJ_per_K2_per_mol_of_atoms": 1.42, "density_g_per_cm3": 5.02, "volume_Å3_per_atom": 22.57, "magnetic_order": "antiferromagnetic", "kind_of_order_is_decided_in_this_method": true, "net_moment_μB_per_formula_unit": 0.0, "formation_energy_with_spin_orbit_eV_per_atom": -1.195, "band_gap_with_spin_orbit_eV": 0.0, "states_at_fermi_level_with_spin_orbit_per_eV_per_atom": 0.6, "dimensions_of_bonding": 3, "is_polar": false, "nearest_neighbours_Å": {"Sc–Se": 2.69, "Sc–Te": 2.95}, "neighbours": {"Sc1": "3 Se (2 at 2.70 and 1 at 2.72 Å), 2 Te at 2.96 Å and 6 Sc at 3.21 to 3.66 Å", "Sc2": "3 Se (2 at 2.69 and 1 at 2.72 Å), 2 Te at 2.95 Å and 7 Sc at 3.21 to 3.70 Å", "Sc3": "4 Te (2 at 3.01, 1 at 3.27 and 1 at 3.30 Å), 1 Se at 3.11 Å and 7 Sc (2 at 3.33, 4 at 3.37 and 1 at 3.69 Å)", "Te": "8 Sc at 2.95 to 3.30 Å", "Se": "7 Sc (6 at 2.69 to 2.72 and 1 at 3.11 Å)"}, "lowest_mixture_of_other_formulas": [{"formula": "Sc8Te3", "space_group": "C2/m", "share_of_atoms": 0.44, "formation_energy_eV_per_atom": -0.761, "structure_is_from": "the Materials Project"}, {"formula": "Sc2TeSe", "space_group": "P6_3/mmc", "share_of_atoms": 0.32, "formation_energy_eV_per_atom": -1.611, "structure_is_by_analogy": true}, {"formula": "ScSe", "space_group": "P6_3/mmc", "share_of_atoms": 0.24, "formation_energy_eV_per_atom": -1.836, "structure_is_by_analogy": true}], "energy_above_that_mixture_meV_per_atom": 90}, "structure": {"cell": {"a": 6.432, "b": 3.93, "c": 8.971, "beta": 95.42}, "sites": [["Sc", "2e", 0.0225, 0.25, 0.1726], ["Sc", "2e", 0.5227, 0.25, 0.1757], ["Sc", "2e", 0.6921, 0.25, 0.5806], ["Te", "2e", 0.2049, 0.25, 0.6563], ["Se", "2e", 0.7383, 0.25, 0.9285]], "relaxed_in": "r²SCAN", "before_relaxation": {"source": "a calculated one from the Alexandria database", "space_group": "P2_1/m", "cell": {"a": 6.475, "b": 3.918, "c": 8.938, "beta": 94.75}, "sites": [["Sc", "2e", 0.0194, 0.25, 0.1704], ["Sc", "2e", 0.5208, 0.25, 0.1759], ["Sc", "2e", 0.6936, 0.25, 0.5831], ["Te", "2e", 0.2074, 0.25, 0.6547], ["Se", "2e", 0.7379, 0.25, 0.926]]}}, "notes_on_the_results": {"notes": ["Through their 2 Te and 3 Se, Sc1 and Sc2 each share a face with 1 Sc, edges with 8 Sc, and corners with 13 Sc (Sc–Se/Te–Sc 118 to 162°). Through its 4 Te and 1 Se, Sc3 shares edges with 10 Sc, and corners with 14 Sc (Sc–Te/Se–Sc 81 to 162°).", "The formation energy is relative to hcp Sc (ferromagnetic in r²SCAN, unlike the real metal; the moments lower that metal by about 40 meV per Sc atom), trigonal Te and trigonal Se.", "The ScSe in the mixture lies 33 meV per atom below a measured form, which is in space group Fm-3m (COD 1537916).", "Only some starts reach its moments, and DFT often gives such a metal moments that the real one lacks, so this one's may not be real.", "In its magnetic order, a distortion shifts atoms by up to 0.01 Å, which is averaged out in the structure that is given."]}, "run_times": {"relaxation_and_ground_state": ["The learned potential PET-MAD, first guess at the structure, which DFT may not use (10 atoms): 10 s on 4 vCPUs (Intel Xeon).", "r²SCAN single point, 5 runs (10 atoms): from 12 s (144 k-points, light settings) to 21 s (48 k-points, spin-polarised) on 4 vCPUs (AMD EPYC), summing to 74 s.", "r²SCAN single point, 16 runs: from 11 s (10 atoms, 144 k-points, spin-polarised, light settings) to 84 s (20 atoms, 224 k-points, spin-polarised) on 16 vCPUs (AMD EPYC), summing to 6.8 min.", "r²SCAN relaxation, 4 runs: from 21 s (10 atoms, 180 k-points, 7 steps) to 1.9 min (20 atoms, 96 k-points, spin-polarised, 7 steps) on 16 vCPUs (AMD EPYC), summing to 4.1 min.", "r²SCAN single point with band energies (20 atoms, 224 k-points, bands at 274 k-points, spin-polarised): 3.2 min on 16 vCPUs (AMD EPYC).", "r²SCAN single point with density of states (20 atoms, 48 k-points, 384-point k-mesh for the density of states, spin-polarised): 60 s on 16 vCPUs (AMD EPYC).", "r²SCAN+SOC single point with density of states (20 atoms, 48 k-points, 384-point k-mesh for the density of states): 22 min on 16 vCPUs (AMD EPYC).", "Together these used 10 vCPU-hours."]}}